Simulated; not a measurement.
{"material": "amorphous SiO₂/largely crystalline HfO₂ with an oxide layer of Ga, at 10.9×10¹⁴ cations/cm²", "family": "thinner and thicker dipole layers between amorphous silica and largely crystalline hafnia", "design": {"dopant": "Ga", "codopant": null, "share": 50, "cations": 12}, "added_cations_1e14_per_cm2": {"Ga": 10.88}, "method": "Learned potentials made this structure. NEP89 quenched the two films, and PET-MAD relaxed them, and then, with every mass set to 25 u, melted the middle of the stack at 5000 K, held it at 3200 K for 4.5 ps, cooled it to 1400 K in 9 ps and then to 100 K, and relaxed it. r²SCAN at 500 eV (PAW, Γ point, dipole correction) then relaxed it for up to 12 steps, towards 0.12 eV/Å. Atoms tagged 0 stayed where the potentials put them, and those tagged 2 moved as one body. The undoped stacks' and crystalline oxides' values were calculated beforehand in the DFT code, with the same PAW files. A threshold shift is the vacuum step of a blank, which is the same stack with a layer of HfO₂, less this stack's. The blank's layer has as many cations as this one. What HSE06 adds to the blank is taken from a blank with eight. No cell was tested for whether bonds still join the silica to the hafnia.", "check_against_measurements": "At this dose the method failed its check. With La, Al and Y, mean shifts from the blank were 0.37 V off, where predicting no shift gives 0.29, though the three came out in the measured order. From the stack with no layer, which wasn't the check's zero, they were 0.20 V off. The measured values were interpolated or scaled from other doses, and the other elements and quantities are unchecked at this one. No measured shift was compared for Ga.", "limits": "There is no silicon channel, gate metal or fixed charge, and the layer was put at the interface by hand. The potentials have no explicit long-range electrostatics. PET-MAD's energies favour large dipoles more than r²SCAN's do, so it probably exaggerates differences between layers. The slab's free faces can set its gap. The melt's height is fixed by an assumed volume for each oxide, which the added thickness mostly repeats.", "note": "This is one small glass. Its step scatters from glass to glass by 0.6 to 1.2 V, depending on the layer, so only the mean of many is a prediction. A state's shares are as the DFT code divides it among the atoms, and another division would give other shares.", "zero_of_the_shifts": "The blank only adds HfO₂ to HfO₂, which should shift nothing, yet its vacuum step lies 0.41 ± 0.05 V from that of the stack with no layer, for an unknown cause. So the zero of these shifts is unsure by about that much, and those from the blank were mostly more negative than the measured ones.", "threshold_shift_of_all_cells_V": {"mean": 0.132, "standard_error": 0.076, "cells": 128, "mean_from_the_stack_with_no_layer": 0.542}, "r2SCAN": {"vacuum_step_hafnia_less_silica_eV": -1.269, "slab_gap_eV": 3.622, "highest_filled_state_shares": {"Si": 0.0, "O": 0.95, "Hf": 0.05, "Ga": 0.0}, "lowest_empty_state_shares": {"Si": 0.03, "O": 0.57, "Hf": 0.04, "Ga": 0.36}, "threshold_shift_V": -1.293, "largest_force_left_eV_per_angstrom": 0.575, "dopants": {"Ga": {"effective_coordination_number": 4.28, "oxygen_bond_angstrom": 1.895, "share_of_its_oxygens_on_Si": 0.29, "share_of_its_oxygens_on_Hf": 0.48}}, "Si_O_Si_bridges": 42, "oxygens_on_one_Si": 12, "O_O_bonds": 0}, "structure_from_the_learned_potentials": {"cell_angstrom": [10.5, 10.5, 30.0], "elements": "Si O O O O O Si Si Si O O Si O O O O Si O Si O O Si Si O O O Si O O Si O O Si Si O Si O Si O O Si Si Si O O O O O Si O O O O O O O O O Si O O O Si O Si O Si O O O Si O Hf Hf Hf O O O O O O O O O O O O Hf Hf Hf O O Hf Hf Hf O Hf Hf O Hf Hf O O O O O Hf O O O Hf Hf O Hf O O O Hf O Hf O O O O O O O O Hf O O O O O O Hf Hf Hf O Hf O O O O Ga Ga O Ga O Ga O O O Ga Ga O O O Ga O O O O O O Ga Ga O O Ga Ga Ga O O", "tags": "111000101110100101011000000101000111100011001001010100101011011010010101222211222112211111121122212121211122111121112212211112222212212122211122111111111111111111111111111111", "positions_angstrom": [[9.147, 5.324, 11.638], [9.034, 5.249, 10.036], [3.63, 9.989, 9.688], [1.648, 9.165, 5.814], [3.771, 7.743, 5.436], [7.476, 1.032, 6.077], [0.552, 4.476, 16.935], [8.667, 5.42, 8.49], [6.865, 6.592, 13.43], [0.095, 0.614, 12.909], [6.762, 3.353, 10.903], [5.131, 8.196, 6.223], [8.389, 1.37, 11.578], [7.151, 5.95, 8.37], [3.136, 3.356, 7.379], [10.499, 6.148, 11.973], [9.757, 3.975, 6.468], [7.89, 6.026, 12.318], [4.71, 3.02, 7.351], [1.664, 3.208, 11.962], [2.021, 4.249, 9.587], [0.182, 9.459, 6.43], [2.316, 7.725, 6.132], [6.136, 0.165, 8.099], [9.752, 8.157, 6.093], [8.655, 4.036, 7.656], [6.038, 0.501, 6.54], [4.034, 8.936, 15.412], [9.465, 2.635, 5.662], [2.621, 4.182, 11.1], [4.958, 1.707, 6.413], [1.26, 6.576, 5.713], [10.224, 6.617, 6.278], [3.123, 8.835, 10.796], [6.876, 2.56, 13.364], [5.335, 2.745, 10.463], [7.653, 7.65, 14.383], [5.891, 5.716, 7.381], [1.317, 1.88, 8.681], [0.708, 3.971, 7.185], [5.301, 10.387, 9.588], [7.764, 2.783, 12.066], [0.189, 0.71, 8.84], [9.818, 6.382, 7.849], [5.802, 7.424, 12.498], [0.458, 9.828, 8.006], [9.933, 0.17, 5.714], [5.353, 1.137, 10.656], [9.016, 1.282, 6.43], [1.751, 7.144, 13.678], [6.062, 6.858, 6.207], [10.44, 0.309, 10.36], [9.345, 1.273, 8.051], [4.539, 5.926, 8.273], [3.739, 7.495, 10.118], [2.402, 7.455, 7.742], [9.072, 3.779, 12.2], [9.585, 5.311, 5.54], [9.531, 0.242, 11.701], [4.12, 3.56, 11.172], [4.741, 8.423, 7.794], [3.921, 9.225, 12.157], [1.464, 6.82, 12.13], [5.104, 2.772, 8.896], [5.528, 8.949, 12.096], [5.697, 9.625, 5.717], [1.774, 3.389, 8.25], [2.54, 5.674, 11.689], [5.662, 4.224, 6.782], [6.134, 5.444, 14.277], [3.788, 7.325, 8.549], [6.026, 9.256, 10.552], [4.453, 4.545, 24.124], [7.953, 9.797, 24.142], [6.202, 1.88, 23.027], [7.953, 0.765, 22.75], [4.378, 3.629, 15.489], [4.253, 5.431, 19.094], [6.204, 8.503, 24.512], [4.454, 3.292, 22.539], [7.956, 8.546, 22.557], [7.096, 2.502, 16.094], [8.113, 4.863, 18.866], [6.2, 5.692, 24.557], [6.199, 0.446, 24.563], [4.47, 2.348, 19.007], [6.331, 2.092, 20.88], [9.685, 6.131, 19.415], [4.554, 8.809, 20.393], [9.731, 0.833, 19.017], [6.182, 7.383, 20.86], [4.453, 0.764, 22.742], [6.297, 6.098, 19.067], [0.834, 3.453, 20.416], [4.452, 9.799, 24.139], [0.952, 0.766, 22.743], [0.952, 4.546, 24.13], [7.94, 3.48, 20.441], [4.455, 8.544, 22.556], [6.19, 0.898, 19.251], [7.951, 4.544, 24.128], [0.959, 2.036, 19.017], [2.702, 0.449, 24.56], [2.774, 0.94, 17.142], [6.226, 9.951, 20.734], [6.196, 4.628, 20.515], [2.704, 7.135, 23.036], [9.699, 3.253, 24.503], [9.585, 2.106, 20.783], [1.437, 1.599, 14.804], [4.323, 3.748, 20.428], [1.021, 8.782, 20.431], [9.706, 8.505, 24.513], [7.963, 8.813, 20.416], [7.852, 2.329, 18.686], [2.701, 9.96, 20.614], [7.953, 6.02, 22.744], [9.702, 1.883, 23.031], [0.993, 7.123, 19.2], [9.704, 7.136, 23.038], [2.704, 5.693, 24.557], [2.897, 7.468, 20.841], [7.894, 10.287, 18.901], [9.681, 7.442, 20.96], [2.702, 2.237, 20.913], [2.704, 3.253, 24.495], [0.948, 3.293, 22.546], [9.704, 0.448, 24.564], [2.703, 1.882, 23.026], [7.952, 3.293, 22.542], [6.379, 5.139, 17.168], [9.702, 5.693, 24.558], [0.954, 6.018, 22.743], [9.776, 9.894, 20.52], [0.953, 8.543, 22.556], [2.006, 7.328, 15.594], [0.952, 9.8, 24.138], [6.203, 7.135, 23.036], [6.201, 3.251, 24.496], [2.815, 1.024, 19.258], [2.437, 4.682, 20.585], [6.345, 10.346, 16.415], [4.454, 6.018, 22.739], [2.703, 8.505, 24.51], [2.95, 2.314, 15.852], [7.882, 0.79, 16.231], [9.647, 0.818, 16.895], [2.598, 6.182, 19.512], [1.664, 8.244, 11.27], [7.849, 3.818, 17.209], [8.062, 7.367, 18.972], [9.556, 3.992, 16.545], [5.239, 7.836, 18.559], [7.999, 9.252, 13.654], [5.757, 2.639, 14.746], [8.903, 9.321, 12.08], [0.942, 9.279, 15.612], [1.822, 3.606, 16.543], [1.209, 1.997, 13.08], [0.944, 10.051, 18.701], [6.189, 9.867, 13.314], [9.691, 4.691, 20.823], [4.498, 10.296, 18.931], [8.707, 0.088, 14.684], [4.384, 1.349, 14.692], [1.858, 9.858, 17.09], [4.413, 8.128, 16.993], [0.801, 6.007, 16.349], [3.832, 6.479, 16.135], [10.499, 0.33, 15.145], [5.186, 10.237, 14.971], [5.133, 5.268, 15.797], [0.524, 4.67, 18.606], [2.615, 8.248, 17.489]]}, "structure_after_r2SCAN": {"cell_angstrom": [10.5, 10.5, 30.0], "elements": "Si O O O O O Si Si Si O O Si O O O O Si O Si O O Si Si O O O Si O O Si O O Si Si O Si O Si O O Si Si Si O O O O O Si O O O O O O O O O Si O O O Si O Si O Si O O O Si O Hf Hf Hf O O O O O O O O O O O O Hf Hf Hf O O Hf Hf Hf O Hf Hf O Hf Hf O O O O O Hf O O O Hf Hf O Hf O O O Hf O Hf O O O O O O O O Hf O O O O O O Hf Hf Hf O Hf O O O O Ga Ga O Ga O Ga O O O Ga Ga O O O Ga O O O O O O Ga Ga O O Ga Ga Ga O O", "tags": "111000101110100101011000000101000111100011001001010100101011011010010101222211222112211111121122212121211122111121112212211112222212212122211122111111111111111111111111111111", "positions_angstrom": [[9.24, 5.444, 11.609], [9.085, 5.255, 10.02], [3.675, 10.074, 9.641], [1.648, 9.165, 5.814], [3.771, 7.743, 5.436], [7.476, 1.032, 6.077], [0.828, 5.287, 16.581], [8.667, 5.42, 8.49], [6.986, 6.699, 13.376], [0.081, 0.893, 12.968], [6.715, 3.424, 11.044], [5.131, 8.196, 6.223], [8.459, 1.516, 11.481], [7.151, 5.95, 8.37], [3.136, 3.356, 7.379], [10.594, 6.271, 11.936], [9.757, 3.975, 6.468], [8.011, 6.252, 12.222], [4.71, 3.02, 7.351], [1.564, 3.352, 11.761], [2.054, 4.361, 9.499], [0.182, 9.459, 6.43], [2.316, 7.725, 6.132], [6.136, 0.165, 8.099], [9.752, 8.157, 6.093], [8.655, 4.036, 7.656], [6.038, 0.501, 6.54], [3.832, 9.889, 15.217], [9.465, 2.635, 5.662], [2.632, 4.296, 11.014], [4.958, 1.707, 6.413], [1.26, 6.576, 5.713], [10.224, 6.617, 6.278], [3.182, 8.922, 10.731], [7.205, 2.575, 13.538], [5.338, 2.788, 10.474], [7.644, 7.775, 14.396], [5.891, 5.716, 7.381], [1.317, 1.88, 8.681], [0.708, 3.971, 7.185], [5.34, 10.441, 9.575], [7.852, 2.886, 12.104], [0.189, 0.71, 8.84], [9.818, 6.382, 7.849], [5.84, 7.506, 12.52], [0.458, 9.828, 8.006], [9.933, 0.17, 5.714], [5.397, 1.179, 10.666], [9.016, 1.282, 6.43], [1.955, 7.468, 13.511], [6.062, 6.858, 6.207], [10.467, 0.34, 10.382], [9.345, 1.273, 8.051], [4.539, 5.926, 8.273], [3.808, 7.559, 10.108], [2.402, 7.455, 7.742], [9.121, 3.931, 12.226], [9.585, 5.311, 5.54], [9.577, 0.381, 11.74], [4.098, 3.607, 11.134], [4.741, 8.423, 7.794], [3.985, 9.295, 12.098], [1.551, 6.969, 12.043], [5.104, 2.772, 8.896], [5.598, 9.015, 12.037], [5.697, 9.625, 5.717], [1.774, 3.389, 8.25], [2.601, 5.779, 11.64], [5.662, 4.224, 6.782], [6.37, 5.431, 14.202], [3.788, 7.325, 8.549], [6.076, 9.289, 10.493], [4.95, 5.674, 23.785], [8.45, 10.927, 23.804], [6.7, 3.01, 22.689], [8.45, 1.895, 22.411], [4.653, 4.172, 15.748], [4.781, 6.494, 18.645], [6.701, 9.633, 24.173], [4.951, 4.422, 22.201], [8.453, 9.676, 22.218], [7.203, 2.843, 16.279], [8.59, 5.878, 18.557], [6.698, 6.822, 24.218], [6.696, 1.576, 24.225], [4.974, 3.42, 18.733], [6.856, 3.208, 20.594], [10.153, 7.132, 19.079], [5.065, 9.858, 20.026], [10.216, 1.853, 18.624], [6.696, 8.467, 20.532], [4.95, 1.894, 22.403], [6.812, 7.099, 18.716], [1.332, 4.495, 20.056], [4.949, 10.929, 23.8], [1.449, 1.896, 22.404], [1.45, 5.676, 23.791], [8.47, 4.583, 20.162], [4.952, 9.674, 22.217], [6.658, 2.045, 18.995], [8.448, 5.674, 23.789], [1.448, 2.942, 18.717], [3.2, 1.579, 24.221], [3.198, 1.667, 16.915], [6.759, 11.05, 20.403], [6.66, 5.715, 20.205], [3.201, 8.264, 22.698], [10.196, 4.382, 24.164], [10.101, 3.198, 20.468], [1.655, 1.959, 14.691], [4.755, 4.894, 20.078], [1.429, 9.794, 20.066], [10.203, 9.635, 24.174], [8.393, 9.836, 20.029], [8.454, 3.321, 18.494], [3.128, 11.024, 20.217], [8.45, 7.15, 22.405], [10.199, 3.013, 22.693], [1.412, 8.095, 18.894], [10.201, 8.266, 22.699], [3.202, 6.823, 24.218], [3.396, 8.553, 20.47], [8.189, 11.251, 18.257], [10.139, 8.537, 20.608], [3.183, 3.377, 20.57], [3.201, 4.383, 24.156], [1.445, 4.422, 22.207], [10.201, 1.578, 24.225], [3.2, 3.012, 22.687], [8.449, 4.423, 22.204], [6.804, 5.812, 16.965], [10.2, 6.823, 24.219], [1.451, 7.147, 22.405], [10.112, 10.981, 20.114], [1.45, 9.673, 22.217], [2.499, 8.087, 15.272], [1.45, 10.929, 23.8], [6.7, 8.265, 22.697], [6.698, 4.381, 24.158], [3.341, 2.065, 18.944], [2.884, 5.821, 20.008], [6.321, 10.521, 15.898], [4.951, 7.148, 22.4], [3.2, 9.635, 24.171], [3.139, 2.965, 15.594], [7.984, 1.046, 16.342], [9.93, 1.64, 16.58], [3.178, 7.431, 18.957], [1.698, 8.36, 11.122], [8.22, 4.505, 16.964], [8.561, 8.383, 18.61], [9.8, 4.924, 16.139], [5.843, 8.879, 18.239], [8.026, 9.437, 13.808], [6.05, 3.346, 14.76], [8.956, 9.496, 12.235], [1.248, 9.775, 15.597], [1.936, 4.272, 16.069], [1.236, 2.271, 13.032], [1.275, 10.881, 18.313], [6.247, 10.035, 13.166], [10.21, 5.787, 20.546], [5.044, 11.374, 18.633], [8.845, 0.098, 14.945], [4.551, 2.152, 14.307], [2.42, 10.489, 16.88], [5.046, 9.177, 16.608], [1.328, 6.803, 16.164], [4.512, 7.452, 15.654], [10.64, 0.717, 15.149], [5.154, 10.954, 14.461], [5.369, 5.852, 15.825], [0.785, 5.472, 18.242], [3.299, 8.932, 17.492]]}, "run_times": ["melt and quench of 2 cells with the learned potential PET-MAD, 64 runs (174 atoms): 2,351 to 6,699 s each on 4 vCPUs (AMD EPYC, Intel Xeon).", "r²SCAN relaxation, 128 runs (174 atoms): 99 to 1,350 s each on 16 vCPUs (AMD EPYC, Intel Xeon).", "HSE06 single point, 4 runs (174 atoms): 418 to 975 s each on 16 vCPUs (AMD EPYC, Intel Xeon)."]}